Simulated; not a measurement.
{"material": "amorphous Nb₄₈Hf₃₀Ta₁₄Ti₈ oxide", "nominal_atomic_percent": {"Hf": 9.06, "Nb": 14.5, "O": 69.79, "Ta": 4.23, "Ti": 2.42}, "how_its_cells_were_made": "The learned potential PET-MAD-S 1.6 cooled 6 melts of about 98 atoms (starting temperature 4000 to 4500 K) at 88 to 99 K/ps, with its pressure corrected to DFT's, to 45% of their starting temperature, and then to 300 K in a few ps. VASP, in r²SCAN+rVV10 without spin, then relaxed each glass's atoms and volume at 0 K. Springs kept the hot anions from pairing. So fast a quench leaves more disorder than a real glass has, and the composition may really crystallise or unmix.", "cell": "Number 2 of 6. One cell's values scatter about the glass's.", "atoms_in_the_cell": {"Hf": 9, "Nb": 14, "O": 67, "Ta": 4, "Ti": 2}, "structure": {"method": "A learned potential's quench, last relaxed in r²SCAN+rVV10 by our DFT code.", "cubic_cell_side_angstrom": 10.974, "positions_angstrom": {"Hf": [[10.35, 5.51, 5.81], [8.43, 10.48, 6.64], [1.89, 4.39, 0.54], [1.8, 5.21, 7.99], [1.85, 1.03, 1.42], [9.96, 7.67, 8.73], [5.62, 3.13, 4.85], [8.77, 2.67, 6.23], [0.02, 0.81, 3.96]], "Nb": [[5.71, 1.78, 7.82], [4.56, 6.02, 0.36], [7.18, 3.77, 10.6], [8.33, 3.95, 3.28], [2.69, 6.8, 2.81], [9.9, 10.06, 0.71], [0.99, 9.64, 6.86], [5.13, 1.35, 10.84], [5.89, 9.43, 9.08], [5.59, 10.42, 4.27], [7.51, 6.99, 3.82], [10.1, 2.56, 0.52], [1.22, 2.35, 6.91], [10.73, 8.59, 3.63]], "O": [[8.31, 3.25, 1.56], [3.76, 4.56, 10.49], [5.46, 0.01, 7.7], [6.02, 8.11, 10.47], [6.1, 10.69, 10.63], [10.8, 4.35, 1.23], [4.97, 8.27, 7.81], [10.1, 10.31, 2.88], [8.28, 5.98, 5.37], [0.46, 9.87, 5.03], [8.75, 8.31, 3.99], [3.45, 6.85, 4.58], [2.31, 3.22, 8.08], [8.04, 9.69, 1.25], [6.07, 7.68, 4.74], [9.05, 5.77, 2.66], [9.65, 0.84, 5.58], [3.2, 6.53, 7.47], [10.04, 9.27, 7.25], [10.61, 1.9, 2.33], [7.7, 1.26, 7.26], [5.91, 2.73, 0.83], [1.33, 2.23, 4.95], [9.79, 3.81, 4.64], [6.76, 2.26, 9.51], [5.24, 1.26, 4.19], [3.72, 0.79, 0.9], [6.32, 5.32, 0.46], [7.66, 2.49, 4.36], [9.04, 3.59, 10.24], [5.68, 6.05, 6.54], [9.78, 9.13, 10.12], [10.25, 8.07, 1.75], [2.22, 2.97, 2.17], [9.39, 0.86, 0.1], [9.72, 6.5, 10.43], [0.95, 2.42, 10.94], [7.54, 9.58, 8.25], [6.87, 7.39, 2.07], [1.53, 5.28, 3.58], [1.04, 4.38, 6.24], [4.45, 9.43, 5.3], [10.5, 2.42, 7.49], [1.19, 5.1, 9.81], [2.63, 8.77, 6.68], [4.34, 1.87, 9.24], [4.09, 7.48, 1.73], [3.83, 9.76, 9.42], [1.14, 8.62, 8.69], [3.88, 3.91, 4.33], [0.1, 6.39, 7.57], [0.75, 10.51, 0.64], [6.68, 4.77, 3.63], [1.55, 8.28, 3.01], [6.84, 4.81, 8.98], [7.23, 10.25, 5.13], [3.45, 7.1, 10.11], [4.63, 2.43, 6.49], [10.86, 7.21, 4.9], [8.27, 6.99, 7.94], [9.11, 4.49, 7.16], [1.47, 0.39, 7.25], [1.77, 0.33, 3.19], [1.28, 6.38, 1.19], [5.55, 9.89, 2.5], [3.44, 5.2, 1.78], [6.85, 3.57, 6.53]], "Ta": [[4.48, 7.52, 5.99], [10.34, 6.24, 1.15], [7.36, 5.48, 7.28], [3.05, 8.25, 8.72]], "Ti": [[2.19, 3.65, 3.87], [6.48, 8.93, 1.19]]}}, "density": {"method": "The volume that VASP's r²SCAN+rVV10 gave after the learned potential's quench.", "known_error": "It was 4% from the measured density (root mean square) in 45 oxide glasses and dense films.", "g_per_cm3": 6.03}, "thermal_conductivity": {"method": "Calculated by the harmonic theory of Allen and Feldman, in r²SCAN+rVV10 without spin, by our plane-wave PAW DFT code. That relaxed the cell's atoms again at its volume, to 0.003 eV/Å, and found its force constants by perturbation theory, at 500 eV and Γ. They were interpolated to 4×4×4 wavevectors, with the long-ranged forces of the Born charges. A mode's diffusivity sums its couplings to the others by the heat flux, and we gave that sum's delta function a Gaussian's standard deviation of 1.2 meV, which is four spacings of the lower half of the modes. The modes have Bose–Einstein statistics, and the structure is frozen at every temperature. Anharmonicity, the long free paths of sound waves, any electrons' heat and a film's interfaces are left out.", "known_error": "It usually reads low, and it failed its check on films. For about 55 bulk oxide glasses at room temperature, it gave a median 0.8 of the measured value, and 0.65 to 1.1 for eight in ten. About a quarter of those were measured as diffusivities, which we multiplied by our own heat capacities. For 19 oxide and nitride films the median was 0.8 too, but that range was 0.5 to 1.6, and it predicted the changes between one laboratory's films no better than assuming none. In–Zn and In–Ga–Zn oxides read 0.45 to 0.75, and no oxide of Hf or Zr could be checked. Other temperatures are nearly unchecked, and the cold values can be much lower still, as Si₃N₄'s was at 100 K.", "at_300_k_w_per_m_k": 0.69, "along_x_y_and_z_at_300_k_w_per_m_k": [0.622, 0.754, 0.693], "by_temperature_w_per_m_k": {"100 K": 0.354, "150 K": 0.479, "200 K": 0.571, "250 K": 0.639, "300 K": 0.69, "400 K": 0.756, "500 K": 0.795, "600 K": 0.819}}, "dielectric_response": {"method": "Perturbation theory in r²SCAN+rVV10 by our DFT code, on a shifted 2×2×2 mesh, with the ions' part from the harmonic modes at Γ. One soft mode can dominate that part in a cell.", "known_error": "These weren't themselves checked against measurements. In 356 oxide cells both constants were a median 2% above those of a method in VASP, whose static constant erred by about 25% against measured oxides. That one was 1.6 to 1.8 times too high for five of nine films with much La or Zr, and only 0.4 to 0.6 of the four highest measured constants, those of Nb₂O₅, SrTa₂O₆, LaLuO₃ and a bismuth borate.", "electronic_dielectric_constant": 4.41, "static_dielectric_constant": 19.1, "mean_born_charges_e": {"Hf": 5.19, "Nb": 5.9, "O": -2.46, "Ta": 6.41, "Ti": 4.89}}, "run_times": ["r²SCAN+rVV10 relaxation, perturbation theory with a field and Allen–Feldman sums in our DFT code (96 atoms): 580 s on 16 vCPUs (AMD EPYC)."]}